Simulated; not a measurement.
{"formula": "Sr2Np2N5", "space_group": "Ima2", "property": "band gap", "method": {"name": "HSE06, without phonons or spin–orbit coupling", "program": "dft", "known_error": "We have no test on such magnets, and in our tests on four magnetic dioxides of actinides HSE06 missed the measured gap by 0.3 eV on average."}, "notes": ["Whether the gap is direct is judged in the zone of the magnetic cell, which is twice as large as the crystal's primitive cell and folds its bands.", "Spin–orbit coupling, which is left out, splits a partly filled f shell, and may change this gap markedly.", "The remaining notes are on the crystal's structure and ground state.", "A partly filled 5f shell has several states in r²SCAN, and a calculation can end in one that is up to 0.1 eV per atom above the lowest, with another gap and another ranking of the magnetic orders.", "The ground state's moments on neptunium are the spins alone, without the orbital moments that spin–orbit coupling brings. The real moments on neptunium, and their order, may be quite different, or they may vanish.", "r²SCAN puts the filled 5f levels of neptunium too high and the empty ones too low, so the real gap may be much wider than r²SCAN's.", "r²SCAN can choose the wrong magnetic order, or give one to a crystal that really has none."], "caution": "The crystal's structure or ground state is in some doubt; see the notes after the results.", "values": {"band_gap_eV": 1.8, "gap_type": "direct", "least_direct_gap_eV": 1.8, "band_gap_with_spin_orbit_eV": null}, "structure": {"cell": {"a": 17.277, "b": 5.894, "c": 5.866}, "sites": [["Sr", "8c", 0.1117, 0.0005, 0], ["Np", "4a", 0, 0, 0.495], ["Np", "4b", 0.25, 0.0375, 0.4809], ["N", "4b", 0.25, 0.1119, 0.1087], ["N", "8c", 0.0011, 0.249, 0.2441], ["N", "8c", 0.1339, 0.5043, 0.9909]], "relaxed_in": "r²SCAN", "starting_structure": "a calculated one from the Alexandria database"}, "ground_state": {"method": "r²SCAN", "program": "dft", "energy_above_hull_meV_per_atom": 0, "band_gap_eV": 1.01, "band_gap_with_spin_orbit_eV": 0.68, "magnetic_order": "antiferromagnetic"}, "notes_on_the_results": {"notes": ["HSE06 with spin–orbit coupling isn't set up here for magnets. The change that the coupling makes in r²SCAN would leave a gap of 1.48 eV, but what it does to this partly filled shell there needn't hold in HSE06.", "The remaining notes are on the crystal's structure and ground state.", "The ground state's band edges weren't searched for again with spin–orbit coupling, so its gap with that may be too wide."]}, "run_times": {"this_property": ["HSE06 single point with band energies, 2 runs (36 atoms, 12 k-points, bands at 6 k-points, spin-polarised): 20 to 29 min each on 16 vCPUs (Intel Xeon).", "PBEsol+U single point, 2 runs (36 atoms, 9 k-points, spin-polarised): 1.8 to 2.6 min each on 4 vCPUs.", "PBEsol+U search for the lowest filling of the orbitals (36 atoms, 9 k-points, spin-polarised, light settings): 2.0 min on 4 vCPUs (Intel Xeon).", "Together these used 13 vCPU-hours."]}}